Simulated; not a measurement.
{"formula": "GaAl3As4", "space_group": "P-43m", "property": "thermal expansion", "method": {"name": "the quasi-harmonic approximation to first order (Grüneisen's relation), by finite displacements in r²SCAN", "program": "The DFT code for the forces and stresses, with our own scripts for the phonons and their sums", "known_error": "In our test of r²SCAN on 31 insulators without moments, mostly simple and all bonded in three dimensions, the mean coefficient near 300 K was typically 9% from the measured one, and nine in ten were within 20%."}, "notes": ["The phonons are frozen waves at 5 special wavevectors, in supercells of up to 32 atoms, with the crystal pulled and pushed by up to 0.8%.", "The modes and the stiffness are kept as at 0 K, so above 300 K a real crystal's coefficient usually rises further than these do.", "The full quasi-harmonic approximation, which lets the crystal soften as it swells and here, as a simplification, takes each frequency as a straight line in the strain, tends to overshoot in insulators.", "The listed modes are at the volume of 0 K, and their Grüneisen parameters are for pressure from all sides. A single mode's is less sure than a group's, above all at a low frequency.", "Left out are defects, melting and other changes of phase, and any anharmonicity beyond the modes' shift with strain.", "A mean coefficient is over the directions, and at one temperature unless a range is named. The bulk moduli are Reuss's bound. Those at 0 and 300 K are the static lattice's at those temperatures' volumes, so they have only the softening that comes from swelling. The modes are grouped by frequency, and their Grüneisen parameters are weighted by heat capacity. Those, the thermal pressures and any compliances are at the volume of 0 K with zero-point motion, and the mean coefficient is the thermal pressure over three times the modulus there.", "Wavevectors q are in the reciprocal axes of the conventional cell.", "The remaining notes are on the crystal's structure and ground state.", "The gap in r²SCAN is typically 20 to 30% too narrow, by our tests."], "structure": {"cell": {"a": 5.677}, "sites": [["Ga", "1a", 0, 0, 0], ["Al", "3c", 0, 0.5, 0.5], ["As", "4e", 0.2504, 0.2504, 0.2504]], "relaxed_in": "r²SCAN", "starting_structure": "an ordered model of a disordered alloy, made by putting other elements into a structure from the Materials Project or the Crystallography Open Database and relaxing it with the learned potential PET-OMat"}, "values": {"mean_linear_expansion_at_300_K_1e-6_per_K": 5.0, "mean_linear_expansion_by_temperature_1e-6_per_K": {"100 K": 1.4, "200 K": 4.0, "300 K": 5.0, "400 K": 5.5, "500 K": 5.7, "700 K": 5.9, "1000 K": 6.0, "1300 K": 6.0}, "mean_linear_expansion_from_300_to_1000_K_1e-6_per_K": 5.8, "fully_quasi_harmonic_expansion_at_300_K_1e-6_per_K": 5.1, "mean_gruneisen_parameter_at_300_K": 0.69, "mean_frequency_by_third_of_the_modes_cm-1": {"lowest": 98, "middle": 224, "highest": 352}, "gruneisen_parameter_by_third_of_the_modes": {"lowest": -0.3, "middle": 1.2, "highest": 1.3}, "part_of_mean_expansion_by_third_of_the_modes_1e-6_per_K": {"lowest": -0.7, "middle": 2.9, "highest": 2.8}, "thermal_pressure_at_300_K_MPa_per_K": 1.1, "zero_point_swelling_percent_of_volume": 0.42, "volume_at_300_K_Å3_per_atom": 23.01, "density_at_300_K_g_per_cm3": 4.06, "static_bulk_modulus_GPa": 75, "bulk_modulus_at_0_K_GPa": 74, "bulk_modulus_at_300_K_GPa": 73, "heat_capacity_at_constant_pressure_at_300_K_J_per_K_mol_atoms": 22.4, "specific_heat_at_300_K_J_per_g_K": 0.397, "calculated_wavevectors": [{"at": "q = (1/4, 0, 0)", "percent_of_zone": 12.5, "modes_as_cm-1_and_gruneisen_parameter": [[51, 0.2], [51, 0.2], [76, 1.1], [96, -0.9], [96, -0.9], [106, -0.5], [120, -0.6], [120, -0.6], [122, -0.6], [195, 1.22], [206, 1.17], [210, 1.14], [238, 1.5], [238, 1.5], [254, 1.45], [331, 1.61], [331, 1.61], [332, 1.65], [346, 1.35], [346, 1.35], [360, 1.14], [360, 1.14], [369, 1.18], [394, 1.0]]}, {"at": "q = (1/4, 1/4, 0)", "percent_of_zone": 25.0, "modes_as_cm-1_and_gruneisen_parameter": [[53, -0.3], [72, 0.3], [97, -0.8], [98, 0.0], [108, -0.3], [113, -0.5], [115, 0.5], [121, -0.4], [141, -0.2], [187, 1.2], [193, 1.09], [203, 1.18], [236, 1.49], [239, 1.51], [255, 1.39], [331, 1.56], [332, 1.59], [335, 1.58], [346, 1.36], [349, 1.34], [352, 1.27], [360, 1.22], [364, 1.13], [381, 1.06]]}, {"at": "q = (1/2, 1/4, 0)", "percent_of_zone": 25.0, "modes_as_cm-1_and_gruneisen_parameter": [[81, -0.2], [86, -0.2], [94, 0.0], [104, -0.4], [106, -0.1], [113, -0.4], [133, 0.0], [143, -0.1], [154, 0.8], [157, 1.1], [190, 1.14], [194, 1.09], [234, 1.5], [235, 1.49], [258, 1.37], [330, 1.53], [339, 1.36], [339, 1.44], [341, 1.37], [343, 1.47], [344, 1.42], [351, 1.35], [362, 1.23], [377, 1.06]]}, {"at": "q = (1/2, 1/4, 1/4)", "percent_of_zone": 25.0, "modes_as_cm-1_and_gruneisen_parameter": [[74, -0.7], [84, -0.7], [87, -0.2], [91, 0.0], [99, -0.4], [103, -0.5], [119, 0.0], [130, 0.0], [172, 1.01], [178, 0.89], [196, 0.91], [199, 0.84], [236, 1.51], [237, 1.52], [255, 1.38], [333, 1.51], [343, 1.44], [344, 1.44], [344, 1.39], [345, 1.39], [349, 1.31], [351, 1.31], [360, 1.24], [372, 1.08]]}, {"at": "q = (1/2, 1/2, 1/4)", "percent_of_zone": 12.5, "modes_as_cm-1_and_gruneisen_parameter": [[76, -0.8], [76, -0.8], [84, -0.9], [88, -0.7], [89, -0.2], [104, -0.2], [104, -0.2], [104, -0.2], [190, 1.03], [199, 0.79], [199, 0.79], [201, 0.8], [239, 1.51], [239, 1.51], [252, 1.37], [343, 1.4], [344, 1.43], [344, 1.43], [346, 1.45], [348, 1.4], [350, 1.3], [358, 1.22], [358, 1.22], [365, 1.14]]}]}, "ground_state": {"method": "r²SCAN", "program": "dft", "energy_above_hull_meV_per_atom": 3, "magnetic_order": "none"}, "notes_on_the_results": {"notes": ["As a check, a set that samples the zone more coarsely (2 special wavevectors, in supercells of up to 32 atoms) gives a mean coefficient of 5.0 × 10⁻⁶/K and a mean Grüneisen parameter of 0.69. Both sets were chosen by the learned potentials PET-OMAD and PET-MAD, which give 4.1 and 5.2 × 10⁻⁶/K for the mean coefficient, on structures that the potentials relaxed and DFT didn't.", "In the coarser set of wavevectors, the Grüneisen parameters of the groups of modes differ by up to 0.02, and their mean frequencies by up to 1%.", "Modes with a negative Grüneisen parameter cancel 15% of what the rest adds to the mean coefficient. In the coarser set that share is 15%.", "In DFT the crystal has no imaginary mode at the wavevectors that were calculated for these numbers, near the volume that zero-point motion gives it. It is stable throughout the zone in the learned potentials PET-OMAD, PET-MAD and PET-OMat, on structures that the potentials relaxed and DFT didn't.", "A separate calculation of its harmonic spectrum, by frozen waves, found no imaginary mode at its own wavevectors."]}, "run_times": {"this_property": ["The learned potential PET-OMAD, relaxation, and quasi-harmonic phonons in supercells (8-atom unit cell): 30 s on 4 vCPUs (AMD EPYC).", "The learned potential PET-MAD, relaxation, and quasi-harmonic phonons in supercells (8-atom unit cell): 46 s on 4 vCPUs (AMD EPYC).", "The learned potential PET-OMat, relaxation, and quasi-harmonic phonons in supercells (8-atom unit cell): 29 s on 4 vCPUs (Intel Xeon).", "r²SCAN single point, 8 runs (8 atoms, 128 k-points): 8 to 12 s each on 4 vCPUs (AMD EPYC), summing to 77 s.", "r²SCAN single point, 56 runs (32 atoms): from 27 s (32 k-points) to 55 s (48 k-points) on 16 vCPUs (AMD EPYC), summing to 33 min.", "Together these used 9.1 vCPU-hours."]}}